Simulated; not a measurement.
{"formula": "ZrFe5P3", "space_group": "Pnma", "property": "surface energy and work function", "of": {"face": "(1 0 1)", "terminations": ["P, with Fe at 0.19 Å and ZrP at 0.50 Å beneath it as cut", "ZrFe, with FeP at 0.28 Å beneath it as cut"]}, "method": {"name": "r²SCAN on a slab", "program": "dft", "known_error": "In our r²SCAN tests on four faces of Fe and Ni, work functions were 0.25 to 1.0 eV too low, and Fe's mean surface energy matched measurement; other magnets' are untested."}, "notes": ["The slab was started in the crystal's magnetic order, and no other was tried at the face.", "The surface stress is rough: in our test on one face of a metal, it went from 0.8 to 1.9 N/m with the mesh and the thickness.", "The moments are sizes, for each element's outermost atoms, however deep those lie. Each is within a sphere whose radius is about 0.4 of its atom's shortest bond, so a change in that bond at the face changes the value by that alone.", "The cut breaks 19.5 Fe–P (2.18 to 2.51 Å), 17.8 Fe–Fe (2.56 to 2.80 Å), 17.8 Zr–Fe (2.91 to 3.08 Å) and 7.1 Zr–P (2.74 to 2.81 Å) bonds per nm², for the two new faces together.", "The slab's two sides differ, so its energy and stress are their means, and any pair of numbers is in the order of the terminations.", "The slab is bare and stoichiometric. A learned potential (PET-OMat) chose its cut and starting positions, from which r²SCAN relaxed it, with its middle held. A reconstruction may have been missed, and no other thickness was tried.", "The remaining notes are on the crystal's structure and ground state.", "r²SCAN puts the magnetic metals Cr, Fe and Co too low in energy beside many of their compounds, so one that has been made can seem unstable, most of all where that element is among its competing phases.", "r²SCAN can give a metal moments that are too large, or that the real one lacks, and can choose the wrong order."], "caution": "Some of these results are doubtful; see the notes after them.", "values": {"mean_surface_energy_J_per_m2": 1.93, "work_function_eV": [4.11, 4.05], "mean_tensile_surface_stress_averaged_over_directions_N_per_m": -0.2, "outer_atoms_move_out_from_slab_middle_A": [{"P": -0.06}, {"Fe": -0.13, "Zr": -0.31}], "moment_within_spheres_of_topmost_atoms_μB": [{"Fe": 2.6}, {"Fe": 2.66}], "their_moment_within_spheres_in_the_crystal_μB": [{"Fe": 1.9}, {"Fe": 2.39}]}, "structure": {"cell": {"a": 11.786, "b": 3.591, "c": 10.334}, "sites": [["Zr", "4c", 0.2032, 0.25, 0.076], ["Fe", "4c", 0.1782, 0.25, 0.7777], ["Fe", "4c", 0.2033, 0.25, 0.3691], ["Fe", "4c", 0.4303, 0.25, 0.961], ["Fe", "4c", 0.4899, 0.25, 0.5934], ["Fe", "4c", 0.4857, 0.25, 0.2057], ["P", "4c", 0.1158, 0.25, 0.5698], ["P", "4c", 0.3745, 0.25, 0.7592], ["P", "4c", 0.3957, 0.25, 0.4066]], "relaxed_in": "r²SCAN", "starting_structure": "a calculated one from the Materials Cloud three-dimensional crystals database, as copied in the data set Massive Atomic Diversity", "slab": {"atoms": 72, "thickness_A": 15.5, "surface_cell": {"a": 3.59, "b": 15.68, "gamma": 90.0}}}, "ground_state": {"method": "r²SCAN", "program": "dft", "energy_above_hull_meV_per_atom": 15, "magnetic_order": "antiferromagnetic"}, "notes_on_the_results": {"notes": ["Those differ slightly, which adds to the error of any difference between the runs, and can by itself fail a check.", "Another cut of this face gives 1.97 J/m², as the mean of its two sides.", "The remaining notes are on the crystal's structure and ground state.", "The crystal lies 15 meV per atom above another structure of this formula, one from our own calculations in space group P2_1/m.", "In its magnetic order, a distortion shifts atoms by up to 0.06 Å, which is averaged out in the structure that is given."]}, "run_times": {"this_property": ["The learned potential PET-OMat, first guess at the structure, which DFT may not use (36 atoms): 14 s on 4 vCPUs (AMD EPYC).", "The learned potential PET-OMat, screening and relaxations of candidate slabs, 4 runs: from 80 s (at most 96 atoms, 1 face) to 2.5 min (at most 117 atoms, 5 faces) on 16 vCPUs (AMD EPYC), summing to 8.1 min.", "r²SCAN relaxation in a fixed cell, 5 runs (spin-polarised, cell with vacuum): from 11 min (36 atoms, 44 k-points, 9 steps) to 44 min (72 atoms, 44 k-points, 12 steps) on 16 vCPUs (Intel Xeon), summing to 2.2 h.", "r²SCAN single point, 9 runs (spin-polarised): from 5.1 min (72 atoms, 80 k-points, cell with vacuum) to 28 min (72 atoms, 64 k-points, cell with vacuum) on 16 vCPUs, summing to 2.1 h.", "r²SCAN relaxation in a fixed cell, with its SCF unconverged (36 atoms, 44 k-points, spin-polarised, cell with vacuum, 3 steps): 83 min on 16 vCPUs (Intel Xeon).", "r²SCAN relaxation in a fixed cell (36 atoms, 44 k-points, spin-polarised, cell with vacuum, 15 steps): 4.1 h on 32 vCPUs (Intel Xeon).", "Together these used 223 vCPU-hours.", "These runs were for 6 cuts of its faces together."]}}